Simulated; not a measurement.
{"formula": "Cu2Au4Zn", "space_group": "I4/mmm", "property": "Bader charges", "method": {"name": "r²SCAN, with Bader's analysis of the density", "program": "our DFT code", "known_error": "In our tests on over 100 crystals, our DFT code's and VASP's mean charges of an element differed by 0.01 e in the median, and by about 0.3 e at most, in perchlorates, where our DFT code's match a calculation with all the electrons."}, "notes": ["A Bader charge is not an oxidation state: in a salt it's usually smaller, and in an alloy it also counts how the atoms share the space.", "Our own script averages the atoms' charges, and gives any maximum of the density on a bond between two like atoms of a non-metal or metalloid to those atoms.", "Electrons between the atoms, as in an electride, count as an atom's unless the density has a maximum there.", "The values leave out spin–orbit coupling."], "structure": {"cell": {"a": 6.415, "c": 5.553}, "sites": [["Cu", "4c", 0, 0.5, 0], ["Au", "8f", 0.25, 0.25, 0.25], ["Zn", "2a", 0, 0, 0]], "relaxed_in": "r²SCAN", "starting_structure": "a calculated one from the Alexandria database"}, "values": {"mean_charges_e": {"Cu": 0.35, "Au": -0.34, "Zn": 0.66}, "mean_basin_volumes_Å3": {"Cu": 10.9, "Au": 20.3, "Zn": 11.2}}, "ground_state": {"method": "r²SCAN", "program": "our DFT code", "energy_above_hull_meV_per_atom": 38, "magnetic_order": "none"}, "run_times": {"this_property": ["Our DFT code, r²SCAN single point with Bader charges (7 atoms, 768 k-points): 22 s on 4 vCPUs (AMD EPYC)."]}}